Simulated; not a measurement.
{"property": "formation energy and charge levels of a defect in a 2D semiconductor or insulator", "host": "monolayer SnSe₂ (1T)", "formula": "SnSe2", "defect": "Ag on a site of Sn", "symbol": "Ag_Sn", "series": ["Atoms on a site of Sn, in monolayer SnSe₂, with what is put in changing", "Monolayers with Ag on the site of a cation, with the host changing"], "method": "Plane-wave PAW DFT in our DFT code, on a free-standing monolayer that repeats only in its plane, with no symmetry and no vibrations. r²SCAN+rVV10 made 89 rough relaxations in a cell of 36 sites at one k-point, from different sites, remade bonds, random moves and net spins, and from the lowest neutral shapes among 120 relaxations in a learned potential. The search had no starts from the learned potential PET-MAD. In 3,051 other cases its starts gave a neutral form over 0.1 eV (4% of a typical gap) below the other first starts' in 1.0%, and such a form of another defect in 2.4%. That test covered only neutral states. r²SCAN+rVV10 relaxed the lowest few at each charge in the main cell of 108 sites at Γ, and HSE06, which has no dispersion here, relaxed the lowest few of those, and each charge's shape at the next. r²SCAN+rVV10 also tried HSE06's lowest. rev-vdW-DF2 relaxed only r²SCAN+rVV10's lowest, or failing that HSE06's. Each of these three functionals has its own lattice, which is held. Forces were brought under 0.025 eV/Å. The charges from −2 to +2 were tried. The screened hybrid is a single point on HSE06's structure. It is r²SCAN with a share of exact exchange that follows the sheet's calculated screening, from 10% at short range to 100% at long range. Spin–orbit coupling is only in the values that name it, which are single points with any moment along the normal. Each listed charge's lowest state in the main cell was tested by our DFT code's search for lower electronic states. A charged cell is corrected to a lone defect by our own form of the dielectric-slab correction (after Komsa and others, Phys. Rev. X 4, 031044), with r²SCAN+rVV10's static polarisabilities and the far atoms' potentials.", "lab_check_and_known_error": "This kind missed its lab check for levels, sites and ionisation energies, and passed it for the type of doping. The levels were measured by tunnelling in Mo and W dichalcogenides on substrates, while these sheets are free, and are themselves uncertain by 0.1 to 0.35 eV. With spin–orbit shifts added, HSE06's one-electron levels missed 21 measured depths by 0.30 eV on average (14% of the gap, against a mark of 10%), mostly by being shallower, and ordered 87% of clearly different pairs rightly. Its charge transition levels missed 12 by 0.29 eV (15%), the screened hybrid's by 0.27 (14%), and both ordered only 55% rightly. HSE06 had the measured type of doping in 24 of 26 cases, and the site, shape or spin in 10 of 14, some of them measured on thicker crystals, and two hosts' ionisation energies missed by 3% on average. Before doubtful measurements were set aside those were 25 of 29, 10 of 15 and, for three hosts, 6%. No formation energy was checked against a measurement. In r²SCAN+rVV10, and mostly in Mo and W dichalcogenides, a cell about twice as large moved formation energies and levels by 0.02 eV on average (under 1% of the mean energy or gap), though a shallow carrier's can move by 0.2. In that functional VASP repeated 49 formation energies to 0.02 eV on average (0.7% of their mean size), and 99 levels to under 0.01 eV (0.3% of the gap). In 59 cases from across this kind, a search with three times the starts found an HSE06 state that was over 0.1 eV lower (4% of a typical gap) at 10 of 195 charges, by up to 0.85 eV, though at none in a Mo or W dichalcogenide.", "definitions": "A defect counts as named while its guests stay near their sites and no other atom leaves its own by most of a bond. Other defects of the same atoms, such as swaps, weren't searched in full. Charge transition levels are thermodynamic, between the lowest shapes and spins found at each charge, and include the weakly screened energy of charging a sheet in vacuum. Of the band gaps, only the screened hybrid's and G₀W₀'s have that energy too, so a level just beyond another method's edge (a negative depth) can be inside a free sheet's gap. The screened hybrid's depths can be a few tenths of an eV too large, as its gap is mostly wider than G₀W₀'s and lacks spin–orbit coupling. A substrate or a dielectric would narrow the gap, and make donors and acceptors shallower. A carrier spreads over the cell if its mean weight on the outer half of the atoms is over 60% of that on all. A charge that is only such a carrier isn't counted, and a method that doesn't hold a charge has no value for its levels. A defect that is positive at mid-gap acts as a donor, and one that is negative as an acceptor, while a neutral one may still be a deep trap. There two charges are given where a level lies within 0.1 eV, and a neutral defect's spread carrier counts as given up. The screening length is 2π times the in-plane polarisability. One-electron levels are Kohn–Sham eigenvalues above that method's valence band, aligned by the far atoms with no charge correction. They're among the ten bands on either side of the last filled one, less those that spread over the cell. Without spin or spin–orbit coupling each holds two electrons. HSE06's solid reservoirs have r²SCAN+rVV10's cells, which are scaled to its own minimum unless they hold layers, chains or molecules. In a limit that is rich in one of the host's elements, the monolayer sets the other's, and no further compound is considered. A method in which the monolayer is unstable against its elements has no such limits. Heights count from the bent sheet, and nearest atoms are in Å from the defect's middle, with z along the normal. Moments are Hirshfeld's. A small v is a vacancy.", "notes": ["Ag_Sn(+2) is counted, in r²SCAN+rVV10 and the runs that start from it, with another shape. There: One Ag lies 0.07 Å along the normal and 0.07 Å sideways from a site of Sn, with 6 Se at 2.55 (×2), 2.58, 2.60, 2.73 and 2.91 Å. Of the host's atoms, these have drawn together: Se–Se from 3.82 to 2.33 Å. Of the host's atoms, these have drawn apart: Se–Sn from 2.71 to 3.81 Å and Se–Sn from 2.71 to 3.95 Å. The sheet bends by 0.2 Å across the cell.", "Ag_Sn(+2) fits the model of its charge poorly, so its correction is less sure.", "Ag_Sn(+1) is counted, in r²SCAN+rVV10 and the runs that start from it, with another shape. There: One Ag lies on a site of Sn, with 6 Se at 2.61 Å.", "In the screened hybrid the charge +2 isn't listed as stable, since it's the lowest only at Fermi levels where the perfect sheet itself traps carriers, or within 0.05 eV of those."], "host_values": {"lattice_constants_Å": {"HSE06": [3.823], "r²SCAN+rVV10": [3.815], "rev-vdW-DF2": [3.848]}, "bonds_in_HSE06_Å": {"Sn–Se": [2.7]}, "band_gap_eV": {"HSE06": 1.52, "screened hybrid": 2.36, "r²SCAN+rVV10": 1.1, "rev-vdW-DF2": 0.71, "r²SCAN+rVV10 with spin–orbit coupling": 1.08, "G₀W₀ from r²SCAN, on HSE06's structure": 2.19}, "valence_band_from_the_vacuum_eV": {"HSE06": -6.58, "screened hybrid": -7.05, "r²SCAN+rVV10": -6.34, "rev-vdW-DF2": -6.17, "r²SCAN+rVV10 with spin–orbit coupling": -6.29}, "static_screening_length_in_r²SCAN+rVV10_Å": 57.8, "carriers_trapped_by_the_perfect_sheet": {"about": "In the same cells and methods, the sheet with no defect was searched for a pair of holes or of electrons that traps itself, from joined atoms and broken bonds, and in HSE06 for a single carrier, from a few distortions. A positive depth means that they are lower trapped than in the band, and a negative one that the state is metastable. No barrier to trapping was calculated, and none of this was checked against a measurement.", "states": [{"carriers": "two holes", "structure_in_HSE06": "Of the host's atoms, these have drawn together: Se–Se from 3.82 to 2.39 Å. Of the host's atoms, these have drawn apart: Se–Sn from 2.70 to 3.85 Å (×2). The sheet bends by 0.2 Å across the cell.", "transition": "(+2/0)", "above_the_valence_band_eV": {"HSE06": -0.08, "screened hybrid": 0.24, "r²SCAN+rVV10": -0.44}}]}, "formation_energy_eV_per_formula_unit": {"HSE06": -1.22, "r²SCAN+rVV10": -1.11, "rev-vdW-DF2": -0.81}}, "formation_energy_when_neutral_eV": {"from fcc Ag and α-Sn": {"HSE06": 2.5, "r²SCAN+rVV10": 2.26, "rev-vdW-DF2": 1.91}, "on the two limits": "They are lower bounds, since a guest's own compounds with the host's elements may form first, which can raise them by several eV.", "Sn-rich, with Ag from fcc Ag": {"HSE06": 2.5, "r²SCAN+rVV10": 2.26, "rev-vdW-DF2": 1.91}, "Se-rich, with Ag from fcc Ag": {"HSE06": 1.28, "r²SCAN+rVV10": 1.15, "rev-vdW-DF2": 1.1}}, "charge_with_the_Fermi_level_at_mid_gap": {"HSE06": "0", "screened hybrid": "0", "r²SCAN+rVV10": "0", "rev-vdW-DF2": "0"}, "charges_stable_within_the_gap": {"HSE06": [1, 0, -1], "screened hybrid": [1, 0, -1]}, "charge_transition_levels": [{"transition": "(+2/+1)", "caution": "Some of these results are doubtful; see the notes after them.", "from_the_vacuum_eV": {"HSE06": -6.71, "screened hybrid": -6.9, "r²SCAN+rVV10": -7.11, "rev-vdW-DF2": -6.97, "r²SCAN+rVV10 with spin–orbit coupling": -7.1}, "above_the_valence_band_eV": {"HSE06": -0.14, "screened hybrid": 0.15, "r²SCAN+rVV10": -0.77, "rev-vdW-DF2": -0.8, "r²SCAN+rVV10 with spin–orbit coupling": -0.81}, "below_the_conduction_band_eV": {"HSE06": 1.66, "screened hybrid": 2.21, "r²SCAN+rVV10": 1.88, "rev-vdW-DF2": 1.51, "r²SCAN+rVV10 with spin–orbit coupling": 1.89}, "notes_on_the_results": {"caution": ["In HSE06 and the screened hybrid the perfect sheet's own level for trapped holes is deeper than this one or within 0.2 eV of it, so in this step the defect holds them little better, if at all. At the charge +2, r²SCAN+rVV10 has another shape or spin than HSE06, and rev-vdW-DF2 starts from that. At the charge +1, r²SCAN+rVV10 has another shape or spin than HSE06, and rev-vdW-DF2 starts from that."]}}, {"transition": "(+1/0)", "caution": "Some of these results are doubtful; see the notes after them.", "from_the_vacuum_eV": {"HSE06": -5.94, "screened hybrid": -6.23, "r²SCAN+rVV10": -6.2, "rev-vdW-DF2": -6.07, "r²SCAN+rVV10 with spin–orbit coupling": -6.18}, "above_the_valence_band_eV": {"HSE06": 0.64, "screened hybrid": 0.81, "r²SCAN+rVV10": 0.14, "rev-vdW-DF2": 0.1, "r²SCAN+rVV10 with spin–orbit coupling": 0.12}, "below_the_conduction_band_eV": {"HSE06": 0.88, "screened hybrid": 1.55, "r²SCAN+rVV10": 0.96, "rev-vdW-DF2": 0.61, "r²SCAN+rVV10 with spin–orbit coupling": 0.96}, "notes_on_the_results": {"caution": ["At the charge +1, r²SCAN+rVV10 has another shape or spin than HSE06, and rev-vdW-DF2 starts from that."]}}, {"transition": "(0/-1)", "from_the_vacuum_eV": {"HSE06": -5.58, "screened hybrid": -5.59, "r²SCAN+rVV10": -5.42, "rev-vdW-DF2": -5.4, "r²SCAN+rVV10 with spin–orbit coupling": -5.41}, "above_the_valence_band_eV": {"HSE06": 0.99, "screened hybrid": 1.45, "r²SCAN+rVV10": 0.92, "rev-vdW-DF2": 0.77, "r²SCAN+rVV10 with spin–orbit coupling": 0.89}, "below_the_conduction_band_eV": {"HSE06": 0.53, "screened hybrid": 0.91, "r²SCAN+rVV10": 0.18, "rev-vdW-DF2": -0.06, "r²SCAN+rVV10 with spin–orbit coupling": 0.19}}, {"transition": "(-1/-2)", "from_the_vacuum_eV": {"HSE06": -4.55, "screened hybrid": -4.59, "r²SCAN+rVV10": -4.45, "r²SCAN+rVV10 with spin–orbit coupling": -4.45}, "above_the_valence_band_eV": {"HSE06": 2.03, "screened hybrid": 2.46, "r²SCAN+rVV10": 1.89, "r²SCAN+rVV10 with spin–orbit coupling": 1.85}, "below_the_conduction_band_eV": {"HSE06": -0.5, "screened hybrid": -0.1, "r²SCAN+rVV10": -0.78, "r²SCAN+rVV10 with spin–orbit coupling": -0.77}}], "agreement_of_the_methods": "HSE06, r²SCAN+rVV10 and rev-vdW-DF2 agree on the sign of the formation energy from the elements, and span 0.59 eV, or 24% of the largest. HSE06, screened hybrid, r²SCAN+rVV10 and rev-vdW-DF2 agree on its charge at mid-gap. From the vacuum, the 4 functionals' (+2/+1) levels span 0.40 eV, or 26% of HSE06's gap. From the vacuum, the 4 functionals' (+1/0) levels span 0.29 eV, or 19% of HSE06's gap. From the vacuum, the 4 functionals' (0/-1) levels span 0.19 eV, or 12% of HSE06's gap. From the vacuum, the 3 functionals' (-1/-2) levels span 0.14 eV, or 9% of HSE06's gap.", "states": [{"charge": 2, "method": "HSE06", "net_spin_μB": 1, "structure": "One Se lies 1.49 Å along the normal and 0.05 Å sideways from a site of Sn, with 2 Se at 2.34 and 2.36 Å and 1 Sn at 2.69 Å. From it, that site's other neighbours are 3 Se at 4.01, 4.08 and 4.10 Å. One Sn lies 1.19 Å along the normal and 0.05 Å sideways from a site of Sn, with 4 Se at 2.47, 2.50 (×2) and 2.69 Å. One Ag lies 0.08 Å along the normal and 0.08 Å sideways from a site of Sn, with 5 Se at 2.61, 2.64, 2.66, 2.71 and 2.84 Å. A site of Se is empty. Of the host's atoms, these have drawn apart: Se–Sn from 2.70 to 3.16 Å. The sheet bends by 0.2 Å across the cell.", "largest_moments_μB": ["Se 0.28", "Ag 0.20", "Se 0.17", "Se 0.14", "Se 0.11"], "Bader_charges_e": ["Se -0.06", "Sn +1.27", "Ag +0.38"], "one_electron_levels_in_the_gap_eV": {"HSE06": ["0.20: up, filled, 84% on Se, 10% on Ag, 6% on Sn", "0.42: up, filled, 80% on Se, 15% on Ag, 5% on Sn", "0.26: down, filled, 83% on Se, 11% on Ag, 6% on Sn", "1.41: down, empty, 73% on Se, 18% on Ag, 9% on Sn"], "r²SCAN+rVV10 with spin–orbit coupling": ["0.33: empty", "0.48: empty", "0.59: empty"]}, "charge_correction_eV": 2.24, "nearest_atoms": ["Se 0.52 1.35 -1.37", "Sn 0.46 1.38 1.32", "Ag -1.49 -1.93 0.24", "Se -1.40 2.65 -1.74", "Se 2.47 2.65 -1.66", "Se -1.63 0.20 1.91", "Se 2.61 0.28 1.99", "Se 0.50 3.85 1.77", "Se -1.39 -4.03 -1.39", "Se -3.25 -0.75 -1.33", "Se 0.52 -2.91 1.59", "Se -3.53 -3.12 1.82", "Sn 2.64 -2.17 0.40", "Se 4.05 -0.77 -1.28", "Sn -3.32 -5.15 0.16", "Sn -5.21 -1.97 0.18", "Sn 0.47 -5.22 0.07", "Se 2.48 -4.08 -1.43", "Sn -3.51 1.33 0.20", "Sn 4.43 1.39 0.22", "Sn -1.46 4.81 0.01", "Sn 2.45 4.85 0.07"], "next_states_found": [{"higher_by_eV": {"HSE06": 0.23}, "net_spin_μB": 1, "structure": "One Se lies 0.25 Å beyond the sheet's outer plane of atoms, bridging two atoms, with 2 Se at 2.33 and 2.87 Å and 1 Sn at 2.59 Å. One Ag lies on a site of Sn, with 5 Se at 2.52 (×2), 2.54 (×2) and 2.95 Å. A site of Se is empty, and around it Sn–Sn is 4.09 Å, against 3.82 Å in the perfect sheet. Those two sites are 2.70 Å apart. Of the host's atoms, these have drawn apart: Se–Sn from 2.70 to 3.63 Å and Se–Sn from 2.70 to 3.69 Å. The sheet bends by 0.2 Å across the cell."}, {"higher_by_eV": {"HSE06": 0.3}, "net_spin_μB": 1, "structure": "One Se lies 0.68 Å beyond the sheet's outer plane of atoms, bridging two atoms, with 1 Se at 2.32 Å and 1 Sn at 2.59 Å. One Ag lies 0.05 Å sideways from a site of Sn, with 5 Se at 2.51 (×2), 2.53 (×2) and 3.00 Å. A site of Se is empty, and around it Sn–Sn is 4.17 Å, against 3.82 Å in the perfect sheet. Those two sites are 2.70 Å apart. Of the host's atoms, these have drawn apart: Se–Sn from 2.70 to 3.48 Å. The sheet bends by 0.2 Å across the cell."}]}, {"charge": 1, "method": "HSE06", "net_spin_μB": 0, "structure": "One Se lies 0.67 Å beyond the sheet's outer plane of atoms, bridging two atoms, with 1 Se at 2.32 Å and 1 Sn at 2.59 Å. One Ag lies 0.06 Å sideways from a site of Sn, with 5 Se at 2.52 (×2), 2.54 (×2) and 2.97 Å. A site of Se is empty, and around it Sn–Sn is 4.18 Å, against 3.82 Å in the perfect sheet. Those two sites are 2.70 Å apart. Of the host's atoms, these have drawn apart: Se–Sn from 2.70 to 3.49 Å. The sheet bends by 0.2 Å across the cell.", "Bader_charges_e": ["Se -0.27", "Ag +0.37"], "one_electron_levels_in_the_gap_eV": {"HSE06": ["0.14: filled, 88% on Se, 6% on Sn, 5% on Ag", "1.31: empty, 77% on Se, 18% on Ag, 5% on Sn"], "r²SCAN+rVV10 with spin–orbit coupling": ["0.47 (×4): empty"]}, "charge_correction_eV": 0.57, "nearest_atoms": ["Se 1.23 1.47 -2.34", "Ag -1.60 -1.30 0.00", "Se 2.77 3.18 -2.05", "Se 0.32 -2.23 1.37", "Se -1.54 0.79 1.41", "Se -1.59 -3.36 -1.45", "Se -3.42 -0.25 -1.42", "Sn 0.13 2.05 -0.07", "Se -3.64 -2.50 1.81", "Sn 2.52 -1.38 0.12", "Se -1.77 3.18 -1.62", "Se 4.27 -0.29 -1.60", "Se 2.27 0.98 1.29", "Se 2.30 -3.40 -1.57", "Sn -3.50 -4.54 0.18", "Sn -5.36 -1.35 0.22", "Sn 0.34 -4.56 -0.03", "Sn 4.33 2.01 -0.17", "Sn -3.58 2.03 0.00"], "next_states_found": [{"higher_by_eV": {"HSE06": 0.23}, "net_spin_μB": 2, "structure": "One Ag lies 0.08 Å along the normal from a site of Sn, with 6 Se at 2.66 (×2), 2.68, 2.71 and 2.74 (×2) Å. Of the host's atoms, these have drawn together: Se–Se from 3.82 to 2.31 Å. Of the host's atoms, these have drawn apart: Se–Sn from 2.70 to 3.92 Å and Se–Sn from 2.70 to 3.93 Å. The sheet bends by 0.1 Å across the cell."}, {"higher_by_eV": {"HSE06": 0.35}, "net_spin_μB": 0, "structure": "One Ag lies 0.08 Å along the normal from a site of Sn, with 6 Se at 2.65 (×2), 2.70, 2.72 and 2.75 (×2) Å. Of the host's atoms, these have drawn together: Se–Se from 3.82 to 2.30 Å. Of the host's atoms, these have drawn apart: Se–Sn from 2.70 to 3.94 Å (×2). The sheet bends by 0.1 Å across the cell. Its moments are opposed (a broken-symmetry state), so this isn't a true gap between multiplets."}]}, {"charge": 0, "method": "HSE06", "net_spin_μB": 1, "structure": "One Ag lies on a site of Sn, with 6 Se at 2.57 (×4) and 2.83 (×2) Å.", "largest_moments_μB": ["Se 0.30", "Se 0.30", "Ag 0.12"], "Bader_charges_e": ["Ag +0.40"], "one_electron_levels_in_the_gap_eV": {"HSE06": ["0.20: up, filled, 87% on Se, 8% on Ag, 5% on Sn", "1.18: up, empty, 79% on Se, 17% on Ag", "0.09: down, filled, 91% on Se, 7% on Sn", "1.07: down, empty, 83% on Se, 12% on Ag", "1.30: down, empty, 79% on Se, 17% on Ag"], "r²SCAN+rVV10 with spin–orbit coupling": ["0.30: filled", "0.73 (×2): empty", "0.84: empty"]}, "nearest_atoms": ["Ag 0.00 0.00 0.00", "Se 1.81 -1.10 1.45", "Se -1.81 -1.10 1.45", "Se -1.81 1.10 -1.45", "Se 1.82 1.10 -1.45", "Se 0.00 2.28 1.67", "Se 0.00 -2.29 -1.67", "Sn -3.80 0.00 0.00", "Sn 3.80 0.00 0.00", "Sn -1.88 3.32 0.11", "Sn 1.89 3.32 0.11", "Sn 1.89 -3.32 -0.11", "Sn -1.88 -3.32 -0.11"], "next_states_found": [{"higher_by_eV": {"HSE06": 0.05}, "net_spin_μB": 1, "structure": "One Se lies 0.60 Å beyond the sheet's outer plane of atoms, bridging two atoms, with 1 Se at 2.32 Å and 1 Sn at 2.60 Å. One Ag lies 0.11 Å sideways from a site of Sn, with 5 Se at 2.64 (×3), 2.66 and 2.88 Å. A site of Se is empty, and around it Sn–Sn is 4.19 Å, against 3.82 Å in the perfect sheet. Those two sites are 2.71 Å apart. Of the host's atoms, these have drawn apart: Se–Sn from 2.70 to 3.51 Å. The sheet bends by 0.2 Å across the cell."}]}, {"charge": -1, "method": "HSE06", "net_spin_μB": 0, "structure": "One Ag lies on a site of Sn, with 6 Se at 2.54 (×4) and 3.12 (×2) Å. The sheet bends by 0.3 Å across the cell.", "Bader_charges_e": ["Ag +0.41"], "one_electron_levels_in_the_gap_eV": {"HSE06": ["0.12: filled, 92% on Se, 8% on Sn", "0.46: filled, 88% on Se, 7% on Ag, 5% on Sn"], "r²SCAN+rVV10 with spin–orbit coupling": ["0.14 (×2): filled", "0.55 (×2): filled"]}, "charge_correction_eV": 0.56, "nearest_atoms": ["Ag 0.00 0.00 0.00", "Se -1.79 1.15 -1.39", "Se 1.79 1.15 -1.38", "Se 1.79 -1.15 1.39", "Se -1.79 -1.15 1.39", "Se 0.00 2.48 1.90", "Se 0.00 -2.48 -1.90", "Sn 3.76 0.00 0.00", "Sn -3.76 0.00 0.00", "Sn 1.84 3.31 0.27", "Sn -1.84 -3.32 -0.26", "Sn -1.84 3.32 0.27", "Sn 1.84 -3.32 -0.26"], "next_states_found": [{"higher_by_eV": {"HSE06": 0.06}, "net_spin_μB": 2, "structure": "One Ag lies on a site of Sn, with 6 Se at 2.71 Å."}, {"higher_by_eV": {"HSE06": 0.19}, "net_spin_μB": 0, "structure": "One Ag lies on a site of Sn, with 6 Se at 2.56 (×2), 2.78 (×2) and 2.81 (×2) Å. Its moments are opposed (a broken-symmetry state), so this isn't a true gap between multiplets."}]}, {"charge": -2, "method": "HSE06", "net_spin_μB": 1, "structure": "One Ag lies on a site of Sn, with 6 Se at 2.67 (×4) and 3.05 (×2) Å.", "largest_moments_μB": ["Ag 0.21", "Se 0.18", "Se 0.18", "Se 0.18", "Se 0.18"], "Bader_charges_e": ["Ag +0.42"], "one_electron_levels_in_the_gap_eV": {"HSE06": ["0.09: up, filled, 92% on Se, 8% on Sn", "0.16: up, filled, 91% on Se, 8% on Sn", "0.68: up, filled, 85% on Se, 10% on Ag, 5% on Sn", "0.88: up, filled, 81% on Se, 16% on Ag", "0.20: down, filled, 91% on Se, 8% on Sn", "0.77: down, filled, 84% on Se, 11% on Ag, 5% on Sn"], "r²SCAN+rVV10 with spin–orbit coupling": ["0.06: filled", "0.20 (×2): filled", "0.78: filled", "0.86: filled", "0.98: filled"]}, "charge_correction_eV": 2.24, "nearest_atoms": ["Ag 0.00 0.00 0.00", "Se 0.06 -2.22 -1.48", "Se 1.95 1.06 -1.48", "Se -0.06 2.22 1.48", "Se -1.95 -1.06 1.48", "Se -2.13 1.23 -1.79", "Se 2.14 -1.23 1.79", "Sn 1.87 3.24 0.00", "Sn -1.87 -3.24 0.00", "Sn -1.90 3.24 -0.14", "Sn -3.75 0.03 -0.14", "Sn 1.90 -3.24 0.14", "Sn 3.75 -0.03 0.14"]}], "lowest_neutral_shapes_of_the_search": [{"method": "r²SCAN+rVV10, roughly, in the small cell", "above_the_lowest_eV": 0.0, "net_spin_μB": 1, "structure": "One Ag lies on a site of Sn, with 6 Se at 2.57 (×2), 2.59 (×2) and 2.81 (×2) Å."}, {"method": "r²SCAN+rVV10, roughly, in the small cell", "above_the_lowest_eV": 0.61, "net_spin_μB": 1, "structure": "One Se lies 0.55 Å beyond the sheet's outer plane of atoms, bridging two atoms, with 1 Se at 2.34 Å and 1 Sn at 2.60 Å. One Ag lies 0.08 Å sideways from a site of Sn, with 5 Se at 2.64 (×3), 2.65 and 2.88 Å. A site of Se is empty, and around it Sn–Sn is 4.12 Å, against 3.82 Å in the perfect sheet. Those two sites are 2.71 Å apart. Of the host's atoms, these have drawn apart: Se–Sn from 2.71 to 3.44 Å."}, {"method": "r²SCAN+rVV10, roughly, in the small cell", "above_the_lowest_eV": 0.64, "net_spin_μB": 1, "structure": "One Ag lies 0.31 Å along the normal and 0.13 Å sideways from a site of Sn, with 5 Se at 2.63 (×2), 2.67, 2.70 and 2.74 Å. From it, that site's other neighbours are 1 Se at 3.21 Å. Of the host's atoms, these have drawn together: Se–Se from 3.82 to 2.37 Å. Of the host's atoms, these have drawn apart: Se–Sn from 2.71 to 3.58 Å and Se–Sn from 2.71 to 4.06 Å."}], "run_times": ["r²SCAN+rVV10 single point in our DFT code (36 atoms): 18 s on 4 vCPUs (AMD EPYC).", "r²SCAN+rVV10 rough relaxations of the search, up to eight in turn, in our DFT code, 20 runs (36 atoms): 62 to 1,315 s each on 4 vCPUs (AMD EPYC 9755).", "relaxations with a learned potential, and not DFT (36 atoms): 2 s on one shared H100.", "r²SCAN+rVV10 single point in our DFT code, 7 runs (108 atoms): 45 to 196 s each on 16 vCPUs (AMD EPYC, AMD EPYC 9755).", "r²SCAN+rVV10 relaxation in our DFT code, 14 runs (108 atoms): 166 to 598 s each on 16 vCPUs (AMD EPYC 9755, Intel Xeon Platinum 8488C).", "HSE06 single point in our DFT code (108 atoms): 14 s on one H200.", "HSE06 relaxation in our DFT code, 22 runs (108 atoms): 13 to 30 s each on one H100.", "HSE06 search for a lower electronic state in our DFT code, 7 runs (108 atoms): 35 to 55 s each on one H100.", "r²SCAN+rVV10 search for a lower electronic state in our DFT code, 7 runs (108 atoms): 362 to 831 s each on 16 vCPUs (AMD EPYC 9755).", "screened hybrid single point in our DFT code (108 atoms): 36 s on one H200.", "screened hybrid single point with a search for a lower electronic state in our DFT code, 5 runs (108 atoms): 53 to 114 s each on one H100.", "rev-vdW-DF2 single point in our DFT code (108 atoms): 47 s on 16 vCPUs (AMD EPYC).", "rev-vdW-DF2 relaxation with a search for a lower electronic state in our DFT code, 5 runs (108 atoms): 117 to 424 s each on 16 vCPUs (AMD EPYC 9755, Intel Xeon 6975P-C).", "r²SCAN+rVV10 spin–orbit single point in our DFT code (108 atoms): 14 s on one H200.", "r²SCAN+rVV10 spin–orbit single point with a search for a lower electronic state in our DFT code, 5 runs (108 atoms): 21 to 42 s each on one H100."]}